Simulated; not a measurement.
{"formula": "CsAgNpCl6", "space_group": "Imma", "property": "Mössbauer parameters", "of": {"nucleus": "237Np"}, "method": {"name": "r²SCAN", "program": "dft", "known_error": "In our tests its isomer shifts missed 6 measured ones by 6 mm/s on average, of a range of 92."}, "notes": ["The parameters are for atoms at rest. They are calculated with harder PAW data than usual. Velocities are for the γ ray of 59.54 keV. They are calculated without the U, on the structure and in the magnetic order that r²SCAN+U gave. The coupling is eQVzz, for the ground level's tabulated quadrupole moment Q of +3886 mb (Stone, IAEA, INDC(NDS)-0833, 2021).", "The isomer shift is against NpAl₂, from the density at the nucleus by a straight line that is fitted to the measured shifts of 6 sites. So few sites, of which only one is in a metal, make the known error itself unsure. The one of Np(VI) was missed by 16 mm/s when it was left out of the fit. We haven't compared this nucleus's calculated couplings with measured ones.", "Spin–orbit coupling is left out, which can move the gradients at and beside Np. In our tests it moved some heavy elements' by next to nothing, and Bi's in Bi₂Se₃ by over half.", "The gradients are those of the magnetic state, whose order, uneven filling of the orbitals or slight distortion can give a site a gradient or an asymmetry that the structure's symmetry forbids.", "The remaining notes are on the crystal's structure and ground state.", "The ground state's moments on neptunium are the spins alone, without the orbital moments that spin–orbit coupling brings. The real moments on neptunium, and their order, may be quite different, or they may vanish.", "r²SCAN+U can choose the wrong magnetic order, or give one to a crystal that really has none."], "caution": "The crystal's structure or ground state is in some doubt; see the notes after the results.", "structure": {"cell": {"a": 8.611, "b": 10.529, "c": 14.266}, "sites": [["Cs", "4e", 0, 0.25, 0.5653], ["Ag", "4c", 0.25, 0.25, 0.25], ["Np", "4a", 0, 0, 0], ["Cl", "4e", 0, 0.25, 0.0487], ["Cl", "4e", 0, 0.25, 0.3258], ["Cl", "16j", 0.2118, 0.0316, 0.8753]], "relaxed_in": "r²SCAN+U (U = 1 eV on Np)", "starting_structure": "a calculated one from the Alexandria database"}, "values": {"sites": {"Np": {"isomer_shift_mm_per_s": -3, "quadrupole_coupling_mm_per_s": null}}}, "ground_state": {"method": "r²SCAN+U", "program": "dft", "energy_above_hull_meV_per_atom": 78, "magnetic_order": "ferromagnetic", "kind_of_order_is_decided_in_this_method": false}, "notes_on_the_results": {"notes": ["At Np the calculation gives a quadrupole coupling eQVzz of +59.65 mm/s, from Vzz = +30.5 towards a neighbouring Cl and η = 0.10, with Vzz in 10²¹ V/m².", "No quadrupole coupling is given as a value, since the f shell may be partly filled, and this calculation can't be relied on for which of its orbitals are filled.", "No hyperfine field is given, since at Np it usually comes mostly from the 5f electrons' orbital moment, which needs spin–orbit coupling.", "The remaining notes are on the crystal's structure and ground state.", "The magnetic order is undecided, since the lowest states are too close to rank with confidence.", "The electrons with a U may settle in several states, and this is the lowest that a search found in this cell."]}, "run_times": {"this_property": ["r²SCAN single point (18 atoms, 16 k-points, spin-polarised): 2.2 min on 4 vCPUs (Intel Xeon).", "r²SCAN single point (18 atoms, 72 k-points, spin-polarised): 64 s on 16 vCPUs (Intel Xeon).", "r²SCAN single point with electric field gradients (18 atoms, 72 k-points, spin-polarised, 800 eV cutoff): 2.5 min on 16 vCPUs (Intel Xeon).", "Together these used 66 vCPU-minutes."]}}